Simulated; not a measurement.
{"formula": "Ba3Rh2O9", "space_group": "R-3c", "property": "lattice thermal conductivity", "of": {"temperature_K": 600}, "method": {"name": "the phonons' Boltzmann equation with three-phonon, four-phonon and isotope scattering but none by spins, and wave-like tunnelling between branches, on forces from r²SCAN", "program": "The DFT code, phono3py 4.13 and FourPhonon 1.3, with our own scripts for the force constants", "known_error": "In our test of r²SCAN near 300 K on 7 crystals with such strongly damped phonons, it was typically a factor of 1.4 from the measured value, and mostly too low. None of those was a metal or a magnet, or held hydrogen."}, "notes": ["The crystal is taken as perfectly ordered, and any mixing of its elements on one kind of site, as in a solid solution, would usually lower the conductivity, and greatly if their masses differ widely.", "The conductivity is a mean over directions, for the perfect lattice as it is at 0 K, whether or not that survives to this temperature.", "The force constants were fitted to the forces in 50 randomly displaced supercells, with Born charges found by perturbation theory with PBEsol+U, on the crystal as relaxed in that, with a U of 3.5 eV on Rh.", "The forces are those of the antiferromagnetic state that was calculated, at 0 K. Heat that the spins carry is left out, and so is their scattering of phonons. That scattering would lower the lattice's part, above all where the spins are disordered. In our test at 300 K, MnF₂, MnO and MnTe, and NiO and Fe₂O₃ with a U, came out at 0.7 to 1.4 times their measured conductivities, but Cr₂O₃ at 3.4 times.", "The strongest bonds set the cubic forces' share, which says little of a loosely held atom.", "The carriers' medians are weighted by the heat that each mode carries, and that of the free path needn't be the product of the other two. These medians follow whichever modes still carry the heat, so more scattering can raise them.", "Branches are counted from the lowest at each wavevector.", "The phonons' mesh has 225 wavevectors, and a listed mode's share of the heat is that of all its equivalent wavevectors together. The modes nearest Γ also stand for the longer waves that the mesh misses, so their shares, and those of the lowest frequencies, depend on the mesh. The four-phonon rates are sampled at random, so the lifetime and share of a mode that is scattered mostly that way can be far off.", "Tunnelling between branches is in the conductivity, and is left out of the shares of the heat and of the medians.", "An element's sites are numbered in the order in which the structure lists them.", "The heat capacity and the diffusivity too are the vibrations' alone.", "Wavevectors q are in the reciprocal axes of the conventional cell.", "The remaining notes are on the crystal's structure and ground state.", "r²SCAN can choose the wrong magnetic order, or give one to a crystal that really has none."], "caution": "Some of these results are doubtful; see the notes after them.", "values": {"conductivity_W_per_m_K": 1.3, "conductivity_by_axis_W_per_m_K": {"a": 1.3, "b": 1.3, "c": 1.2}, "isotopically_pure_conductivity_W_per_m_K": 1.3, "conductivity_in_100_nm_grains_W_per_m_K": 1.1, "frequency_below_which_heat_is_carried_in_100_nm_grains_cm-1": {"50%": 53, "90%": 250}, "percent_of_heat_by_the_lowest_three_branches_in_100_nm_grains": 58, "lattice_thermal_diffusivity_mm2_per_s": 0.46, "isochoric_heat_capacity_MJ_per_m3_K": 2.72, "heat_carriers": {"median_free_path_nm": 6.3, "median_speed_km_per_s": 2.3, "median_lifetime_ps": 3.0, "percent_of_heat_capacity_that_carries_half_the_heat": 0.9}, "frequency_below_which_heat_is_carried_cm-1": {"50%": 46, "90%": 172}, "percent_of_heat_by_frequency_cm-1": {"0 to 100": 77, "100 to 200": 13, "200 to 300": 2, "300 to 400": 1, "400 to 500": 1, "500 to 600": 2, "over 600": 5}, "percent_of_heat_by_branch": {"1": 16, "2": 25, "3": 22, "4": 3, "5": 1, "6": 1, "7 to 84": 31}, "modes_that_carry_the_most_heat": [{"branch": 3, "at": "q = (1/5, 0, 0)", "equivalent_wavevectors": 6, "frequency_cm-1": 38, "speed_km_per_s": 4.8, "lifetime_ps": 9.9, "percent_of_heat": 11.3}, {"branch": 2, "at": "q = (1/5, 0, 0)", "equivalent_wavevectors": 6, "frequency_cm-1": 21, "speed_km_per_s": 2.7, "lifetime_ps": 23, "percent_of_heat": 8.1}, {"branch": 3, "at": "q = (0, 1/5, 1/3)", "equivalent_wavevectors": 6, "frequency_cm-1": 46, "speed_km_per_s": 3.9, "lifetime_ps": 4.1, "percent_of_heat": 2.8}, {"branch": 2, "at": "q = (1/5, 0, 1/3)", "equivalent_wavevectors": 6, "frequency_cm-1": 29, "speed_km_per_s": 2.4, "lifetime_ps": 8.9, "percent_of_heat": 2.4}, {"branch": 2, "at": "q = (0, 1/5, 1/3)", "equivalent_wavevectors": 6, "frequency_cm-1": 29, "speed_km_per_s": 2.4, "lifetime_ps": 8.8, "percent_of_heat": 2.4}, {"branch": 3, "at": "q = (1/5, 0, 1/3)", "equivalent_wavevectors": 6, "frequency_cm-1": 45, "speed_km_per_s": 3.8, "lifetime_ps": 3.3, "percent_of_heat": 2.2}, {"branch": 1, "at": "q = (1/5, 0, 1/3)", "equivalent_wavevectors": 6, "frequency_cm-1": 26, "speed_km_per_s": 2.4, "lifetime_ps": 7.2, "percent_of_heat": 2.0}, {"branch": 3, "at": "q = (0, 0, 1/3)", "equivalent_wavevectors": 2, "frequency_cm-1": 34, "speed_km_per_s": 3.9, "lifetime_ps": 6.7, "percent_of_heat": 1.9}], "heat_capacity_weighted_anharmonic_linewidth_percent_of_frequency": 4.6, "cubic_forces_at_classical_thermal_displacements_percent_of_harmonic": 24, "four_phonon_percent_of_heat_carrying_phonons_scattering": 17, "tunnelling_percent_of_conductivity": 24}, "structure": {"cell": {"a": 10.002, "c": 13.884}, "sites": [["Ba", "18e", 0.3337, 0, 0.25], ["Rh", "12c", 0, 0, 0.1494], ["O", "18e", 0.851, 0, 0.25], ["O", "36f", 0.0007, 0.1625, 0.4132]], "relaxed_in": "r²SCAN", "starting_structure": "a calculated one from the Alexandria database"}, "ground_state": {"method": "r²SCAN", "program": "dft", "energy_above_hull_meV_per_atom": 0, "magnetic_order": "antiferromagnetic"}, "notes_on_the_results": {"notes": ["The conductivity would be 22% higher without four-phonon scattering, and unchanged in the relaxation-time approximation.", "Our own correction for the longest sound waves, which phono3py's mesh samples poorly, gives 11% of the conductivity.", "The grains' walls are taken to scatter every phonon. The conductivity in grains includes 0.30 W/(m K) of tunnelling, which was calculated again with the walls' scattering added to the modes' widths.", "Tunnelling isn't calculated again for the mean values without four-phonon scattering and with one isotope of each element, but is held at 0.30 W/(m K).", "By the fitted force constants, the lowest optical mode at Γ is 66 cm⁻¹, with 98% of its kinetic energy on Ba; and the lowest mode of the waves that double the cell, at q = (0, 1/2, 1), is 49 cm⁻¹, moving the atoms mostly along c, with 43% of its kinetic energy on Rh, 29% on O (19% on O2) and 27% on Ba. A mode can be low because its atoms are heavy, so these shares needn't show which atom is held most loosely.", "At 600 K its phonons are strongly damped. Heat then also shifts their frequencies, which is left out, and can change the value by a third or more.", "A separate calculation of its harmonic spectrum, by frozen waves, found no imaginary mode at its own wavevectors.", "The remaining notes are on the crystal's structure and ground state.", "Without a U, the gap in r²SCAN of a compound with moments on an open d shell can be several times too narrow.", "The ground state leaves out spin–orbit coupling, which is strong on Rh, and can change or remove the moments, and with them the order and any gap."]}, "run_times": {"this_property": ["Drawing of randomly displaced supercells: 2 s on 4 vCPUs (AMD EPYC).", "r²SCAN single point, 54 runs (spin-polarised): from 24 s (84 atoms, 6 k-points) to 2.5 min (140 atoms, 12 k-points) on 16 vCPUs (AMD EPYC), summing to 49 min.", "PBEsol+U single point (28 atoms, 3×3×3 k-mesh, spin-polarised): 22 s on 4 vCPUs (AMD EPYC).", "PBEsol+U single point, 2 runs (28 atoms, spin-polarised): 18 s (108 k-points) and 24 s (128 k-points) on 16 vCPUs (AMD EPYC).", "PBEsol+U relaxation (28 atoms, 54 k-points, spin-polarised, 7 steps): 28 s on 16 vCPUs (AMD EPYC).", "PBEsol+U single point with band energies, 2 runs (28 atoms, 108 k-points, spin-polarised): 18 s (bands at 6 k-points) and 35 s (bands at 50 k-points) on 16 vCPUs (AMD EPYC).", "PBEsol+U DFPT permittivity and Born charges with their ground state (28 atoms, 108 k-points, further k-points of its own for the field's response, spin-polarised): 2.2 min on 16 vCPUs (AMD EPYC).", "phono3py and FourPhonon, phonon Boltzmann transport with three-phonon scattering and randomly sampled four-phonon processes, after a fit of force constants to given forces (28 atoms, 225 three-phonon q-points): 3.8 min on 16 vCPUs (AMD EPYC).", "Together these used 15 vCPU-hours."]}}